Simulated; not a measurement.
{"material": "P-31m Ta₂N(10-10) on P2₁2₁2 Pd₇Se₄(100)", "family": "joints between two conductors", "design": {"substrate": "Pd7Se4", "film": "Ta2N", "fit": 1}, "method": "One abrupt interface between two stoichiometric slabs in vacuum, at 0 K, with the film strained to the substrate. Indices are on the axes of each space group's standard setting. Each crystal was relaxed beforehand in r²SCAN+rVV10 in VASP. The learned potential PET-MAD ranked its faces and endings, and with D3 chose the arrangement, and but for magnetic metals and some other magnets set the film's thinning and inner displacements and each slab's far face, which DFT holds as they are. r²SCAN+rVV10 in our DFT code (PAW, 480 eV, dipole correction) relaxed up to 6 Å on each side of the interface, and the same atoms of each slab alone, for up to three pairs of endings. The values are those of the pair with the highest work of separation less the cost of its two cuts, which is the potential's less what the bare slabs gain in DFT.", "check_against_measurements": {"summary": "The works were compared with published values for 30 pairs. The 6 pairs of solid elements, whose values rest on estimated surface energies, were 0.27 J/m² off (root mean square), but the 24 of a metal on a carbide, nitride or boride, mostly measured as liquid drops and then raised by 28% (the median by which the solid metals' calculated surface energies exceed their liquids' measured surface tensions), were 1.3 J/m² too high on average, and their differences hardly beat predicting none (1.15 against 1.26 J/m²). The work functions of 41 faces, nearly all of elements, were 0.31 eV off, and 0.11 eV too low on average. Works between other compounds, and the distance, are unchecked. About a fifth of the library was added after this comparison: most of its magnets, ordered alloys and semimetals, every crystal of over 24 atoms, and those with Pr, Nd or a noble gas.", "properties": {"work of separation": {"bar": "missed, with an error in a change of 1.18 J/m², against a bar of 0.45 and 1.44 for predicting no change", "least_change_taken_as_resolved": "1.45 J/m²"}, "contact potential": {"bar": "missed, with an error in a change of 0.41 eV, against a bar of 0.30 and 0.82 for predicting no change", "least_change_taken_as_resolved": "0.45 eV"}}}, "warnings": ["Nothing tests how far the two crystals would react in time, or whether this interface could be grown. Other faces, endings or oxygen contents can give very different values."], "caution": "Some of these results are doubtful; see the notes after them.", "substrate": {"formula": "Pd7Se4", "space_group": "P2_12_12", "lattice_lengths_A": [6.988, 10.298, 5.315], "face": "(100)", "cells_in_the_ending": 1, "outer_planes_before_relaxing": "PdSe, Pd₂ at 0.6 Å, PdSe₂ at 1.3 Å, Pd₂ at 2.1 Å", "on_the_relaxed_bare_face": "each element's outermost atom lies at a depth of 0.0 Å for Se and 0.2 Å for Pd", "bare_work_function_eV": 4.99}, "film": {"formula": "Ta2N", "space_group": "P-31m", "lattice_lengths_A": [5.279, 5.279, 4.923], "face": "(10-10)", "cells_in_the_ending": 1, "outer_planes_before_relaxing": "Ta₂N, Ta₂N at 1.5 Å", "on_the_relaxed_bare_face": "each element's outermost atom lies at a depth of 0.0 Å for N and 0.1 Å for Ta", "note": "The lattice lengths are the unstrained crystal's, and the bare levels the strained film's.", "bare_work_function_eV": 4.24}, "fit": "2 cells of Ta₂N(10-10) on 1 of Pd₇Se₄(100), with [1-210] along [001], in 54.7 Å² and 98 atoms; the film is strained by +4.6% and +0.7% in the plane and −2.5% along its normal", "values": {"work_of_separation_J_per_m2": 3.6, "shortest_distance_across_A": 2.46, "contact_potential_eV": -0.75}, "standard_errors": {"work_of_separation_J_per_m2": 0.04, "contact_potential_eV": 0.14, "shortest_distance_across_A": 0.1}, "definitions": {"work_of_separation_J_per_m2": "The energy to part the interface into two relaxed slabs, with the film still strained.", "shortest_distance_across_A": "The shortest distance between an atom of the substrate and one of the film.", "contact_potential_eV": "The film's work function less the substrate's, on the bare faces that join.", "standard_errors": "Rough allowances for tied endings, a field in a slab, charge in r²SCAN's bands or a semimetal's gap on the k-mesh. They aren't statistical, and leave out the method's own error."}, "search": ["the learned potential PET-MAD, with D3's dispersion, relaxed 48 placings of 3 pairs of endings, and has a work of separation of 3.81 J/m² for this one", "Pd₇Se₄ ends, before relaxing and in one cell of its face, in PdSe, Pd₂ at 0.6 Å, PdSe₂ at 1.3 Å, Pd₂ at 2.1 Å", "Ta₂N ends, before relaxing and in one cell of its face, in Ta₂N, Ta₂N at 1.5 Å"], "other_endings": ["in the same DFT with Pd₇Se₄ ending in Pd, PdSe at 0.9 Å, Pd₂ at 1.4 Å, PdSe₂ at 2.2 Å, which ranks 0.08 J/m² behind: contact potential −0.46 eV and work of separation 3.52 J/m², with a bare work function of 4.70 eV for Pd₇Se₄ and N–Pd nearest across (its joined cell's furthest atom, of Pd, moved 2.18 Å; less sure, for a rearranged joined cell)", "in the same DFT with Pd₇Se₄ ending in Se, Pd₂ at 0.5 Å, PdSe₂ at 1.2 Å, Pd₂ at 2.0 Å, which ranks 0.46 J/m² behind: contact potential −0.94 eV and work of separation 3.14 J/m², with a bare work function of 5.18 eV for Pd₇Se₄ and N–Pd nearest across (its joined cell's furthest atom, of Se, moved 0.37 Å)", "another pair of endings ties with the first, in this ranking or in the potential's alone, so its values could have come first"], "bonding": "shortest distance across 2.46 Å (N–Pd, the film's atom first); contacts within 1.17 times their covalent radii and 0.7 Å of both atoms' shortest: N–Pd 1.8 per nm² at 2.46 Å, Ta–Pd 20.1 per nm² at 2.60–3.10 Å, Ta–Se 12.8 per nm² at 2.63–2.96 Å", "structure": {"cell_A": [[5.315, 0.0, 0.0], [0.0, 10.298, 0.0], [0.0, 0.0, 40.32]], "symbols": "Pd Se Pd Pd Pd Se Se Pd Pd Se Pd Pd Se Pd Pd Pd Se Se Pd Pd Se Pd Pd Se Pd Pd Pd Se Se Pd Pd Se Pd Pd Se Pd Pd Pd Se Se Pd Pd Se Pd Ta Ta N Ta Ta N Ta Ta N Ta Ta N Ta Ta N Ta Ta N Ta Ta N Ta Ta N Ta Ta N Ta Ta N Ta Ta N Ta Ta N Ta Ta N Ta Ta N Ta Ta N Ta Ta N Ta Ta N Ta Ta N", "substrate_atoms": 44, "positions_from_the_learned_potential_A": [[0.59, 9.47, 7.3], [0.9, 3.11, 7.21], [4.51, 1.49, 7.69], [2.62, 7.51, 8.07], [0.78, 5.2, 8.5], [3.55, 5.25, 8.39], [2.71, 10.17, 8.15], [2.58, 2.92, 8.93], [4.42, 9.0, 9.44], [0.87, 7.42, 9.75], [0.94, 0.86, 9.68], [4.38, 5.98, 10.62], [4.32, 2.2, 10.58], [0.8, 3.75, 10.98], [2.64, 8.03, 11.32], [4.4, 0.04, 11.9], [1.76, 0.05, 11.88], [2.58, 5.06, 11.93], [2.69, 2.33, 12.48], [0.86, 6.51, 12.76], [4.34, 8.03, 13.1], [4.52, 4.3, 13.19], [0.79, 9.45, 14.05], [0.98, 2.88, 14.14], [4.45, 1.37, 14.48], [2.62, 7.48, 14.76], [0.92, 5.18, 15.34], [3.57, 5.18, 15.36], [2.7, 10.24, 15.35], [2.63, 2.88, 15.96], [4.5, 8.9, 16.26], [0.99, 7.37, 16.62], [0.87, 0.86, 16.64], [4.48, 6.03, 17.57], [4.46, 2.31, 17.49], [0.83, 3.96, 17.91], [2.66, 7.94, 18.27], [4.33, 0.03, 18.67], [1.83, 10.22, 19.05], [2.83, 4.85, 19.07], [2.51, 2.33, 19.24], [0.98, 6.31, 19.85], [4.47, 7.96, 19.97], [5.13, 2.36, 20.09], [1.5, 3.88, 32.98], [3.4, 5.97, 32.99], [5.1, 4.93, 33.11], [0.7, 6.28, 31.67], [4.2, 3.58, 31.66], [2.45, 2.36, 31.78], [3.31, 6.22, 30.2], [1.58, 3.64, 30.2], [5.1, 4.93, 30.18], [4.23, 3.64, 28.68], [0.67, 6.21, 28.68], [2.45, 4.93, 28.68], [3.35, 6.25, 27.21], [1.54, 3.61, 27.22], [5.11, 2.36, 27.21], [0.67, 6.21, 25.75], [4.23, 3.64, 25.74], [2.45, 4.93, 25.74], [1.59, 3.64, 24.23], [3.32, 6.23, 24.24], [5.1, 4.92, 24.25], [0.71, 6.27, 22.8], [4.22, 3.55, 22.75], [2.45, 2.36, 22.65], [3.41, 6.02, 21.37], [1.54, 3.85, 21.36], [5.12, 4.94, 21.45], [1.5, 9.03, 32.98], [3.4, 0.82, 32.99], [5.1, 10.07, 33.11], [0.7, 1.13, 31.67], [4.2, 8.73, 31.66], [2.45, 7.5, 31.78], [3.31, 1.07, 30.2], [1.58, 8.79, 30.2], [5.1, 10.08, 30.18], [4.23, 8.79, 28.68], [0.67, 1.06, 28.68], [2.45, 10.08, 28.68], [3.35, 1.1, 27.21], [1.54, 8.76, 27.22], [5.11, 7.51, 27.21], [0.67, 1.06, 25.75], [4.22, 8.79, 25.74], [2.44, 10.07, 25.74], [1.56, 8.8, 24.21], [3.32, 1.08, 24.24], [5.09, 10.07, 24.24], [0.67, 1.17, 22.76], [4.16, 8.73, 22.73], [2.42, 7.52, 22.65], [3.32, 0.84, 21.35], [1.38, 8.92, 21.28], [5.09, 10.16, 21.5]], "relaxed_positions_A": [[0.59, 9.47, 7.3], [0.9, 3.11, 7.21], [4.51, 1.49, 7.69], [2.62, 7.51, 8.07], [0.78, 5.2, 8.5], [3.55, 5.25, 8.39], [2.71, 10.17, 8.15], [2.58, 2.92, 8.93], [4.42, 9.0, 9.44], [0.87, 7.42, 9.75], [0.94, 0.86, 9.68], [4.38, 5.98, 10.62], [4.32, 2.2, 10.58], [0.8, 3.75, 10.98], [2.64, 8.03, 11.32], [4.4, 0.04, 11.9], [1.76, 0.05, 11.88], [2.58, 5.06, 11.93], [2.69, 2.33, 12.48], [0.86, 6.51, 12.76], [4.34, 8.03, 13.1], [4.52, 4.3, 13.19], [0.79, 9.45, 14.05], [0.98, 2.88, 14.14], [4.45, 1.37, 14.48], [2.62, 7.48, 14.76], [0.92, 5.18, 15.35], [3.58, 5.16, 15.37], [2.68, 10.26, 15.34], [2.61, 2.85, 15.96], [4.45, 8.91, 16.25], [0.97, 7.4, 16.59], [0.84, 0.84, 16.64], [4.52, 6.03, 17.57], [4.46, 2.32, 17.51], [0.86, 3.95, 17.93], [2.67, 7.94, 18.28], [4.3, 0.02, 18.72], [1.78, 10.24, 19.01], [2.86, 4.86, 19.06], [2.53, 2.32, 19.26], [0.99, 6.34, 19.81], [4.45, 7.94, 19.95], [5.16, 2.36, 20.07], [1.52, 3.89, 33.02], [3.42, 5.98, 33.03], [5.13, 4.93, 33.15], [0.72, 6.28, 31.71], [4.22, 3.59, 31.7], [2.47, 2.36, 31.82], [3.33, 6.22, 30.24], [1.6, 3.65, 30.24], [5.13, 4.94, 30.22], [4.25, 3.65, 28.72], [0.69, 6.22, 28.72], [2.47, 4.94, 28.72], [3.38, 6.25, 27.25], [1.56, 3.62, 27.25], [5.13, 2.36, 27.25], [0.69, 6.22, 25.77], [4.24, 3.65, 25.76], [2.46, 4.94, 25.76], [1.58, 3.64, 24.25], [3.34, 6.24, 24.27], [5.11, 4.93, 24.27], [0.68, 6.31, 22.79], [4.24, 3.59, 22.76], [2.45, 2.37, 22.66], [3.37, 6.02, 21.41], [1.54, 3.86, 21.34], [5.14, 4.96, 21.47], [1.52, 9.04, 33.02], [3.42, 0.83, 33.03], [5.13, 10.08, 33.15], [0.72, 1.13, 31.71], [4.22, 8.74, 31.7], [2.47, 7.51, 31.82], [3.33, 1.07, 30.24], [1.6, 8.8, 30.24], [5.13, 10.09, 30.22], [4.25, 8.8, 28.72], [0.69, 1.07, 28.72], [2.47, 10.09, 28.72], [3.38, 1.1, 27.25], [1.56, 8.77, 27.25], [5.13, 7.51, 27.25], [0.7, 1.07, 25.77], [4.24, 8.79, 25.76], [2.47, 10.08, 25.76], [1.59, 8.82, 24.23], [3.35, 1.1, 24.27], [5.1, 10.08, 24.26], [0.66, 1.16, 22.78], [4.2, 8.74, 22.74], [2.43, 7.55, 22.65], [3.33, 0.86, 21.37], [1.41, 8.95, 21.27], [5.1, 10.17, 21.5]], "largest_force_eV_per_A": 0.043}, "notes_on_the_results": {"warnings": ["The joined cell has rearranged, moving an atom of Pd in Pd₇Se₄ by 2.0 Å, and another search could end elsewhere."]}, "run_times": ["structure search with the learned potential PET-MAD and D3 (98 atoms): 238 s on 16 vCPUs (AMD EPYC).", "r²SCAN+rVV10 relaxation of a slab in our DFT code, 7 runs (44 to 98 atoms): 75 to 510 s each on 16 vCPUs (AMD EPYC, Intel Xeon).", "r²SCAN+rVV10 single point of a slab in our DFT code, 7 runs (44 to 98 atoms): 78 to 480 s each on 16 vCPUs (AMD EPYC, Intel Xeon)."]}